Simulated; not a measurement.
{"subject": "Diffusion of one Sn adatom on Ag(111)", "series": ["Adatoms on Ag(111), in which the adatom changes", "Sn adatoms on metals' close-packed faces, in which the substrate's metal changes"], "substrate": "The cell has Ag₆₄ and one adatom, in 11.53 × 11.53 Å at 60°, and is 22.6 Å high. It was cut from the fcc crystal (a = 4.077 Å in r²SCAN+rVV10), with close-packed rows along x, and its lowest 32 atoms are held. The clean slab was relaxed in each semilocal method, also from one random shake, which found nothing lower by over 0.02 eV. No other reconstruction was tried, whatever the real face does.", "method": {"r²SCAN+rVV10": "Plane-wave PAW in the DFT code, with a cutoff of 450 eV (the middle of a smooth one), 3 × 3 k-points centred on Γ, Gaussian smearing of 0.15 eV extrapolated to zero, and a dipole correction. Sites and saddles were run without spin, unless a test of each found a lower magnetic state. Each site and saddle is converged to 0.03 eV/Å on DFT's own forces, and each saddle's DFT curvature along its path is negative or nearly zero, unless a doubt says otherwise. Forces had an SCF tolerance of 1e-6 eV an atom, which is looser than the default. Each energy had the default, and the program's search for lower electronic states.", "PBEsol": "Converged in the same way at its own lattice constant (-0.6%), with a cutoff of 420 eV. Its points began at r²SCAN+rVV10's, and it had no search of its own for other sites or paths.", "RPBE": "Converged in the same way at its own lattice constant (+3.3%), with a cutoff of 420 eV. Its points began at r²SCAN+rVV10's, and it had no search of its own for other sites or paths.", "search": "The learned potential PET-MAD-S v1.6.0, corrected to this case's 9 r²SCAN+rVV10 points, proposed the structures. From 6 unlike places it found 2 sites and traced 2 paths between sites, and 4 exchanges with one surface atom, of which DFT followed the lowest if it came within about 0.6 eV of the hops. Every energy here is DFT's, but which sites a saddle joins, and the stability of each point in other directions, rest on that corrected potential. An exchange that DFT didn't follow can still end far below the adatom's lowest site.", "left_out": "The energies have no zero-point or thermal part, and no spin–orbit coupling. The cell is neutral, and the surface has no defects but those named."}, "known_errors": ["Against 87 measured barriers on flat faces, mostly of metals, r²SCAN+rVV10's median error is 26% (0.08 eV), more often too high than too low, which misses our mark of 20%. Between cases that share an adatom or a substrate and differ by over 0.1 eV, it has the right order in 169 of 186 pairs, with a mean error of 47% of the mean difference. The measurements have errors too, and those of different laboratories sometimes differ severalfold. On the 67 that all three have, the median errors are 25% in r²SCAN+rVV10, 26% in PBEsol and 19% in RPBE.", "Against 26 measured adsorption energies of metal atoms, nearly all on metals, r²SCAN+rVV10's median error is 26% (0.53 eV; always guessing the measured median gives 15%), and it binds too strongly in 21. That misses our mark of 10%.", "A harder search from other starts, begun on another potential, was made for 24 random cases of this sort. It changed none of 31 barriers by over 0.03 eV, and 2 more had a value in only one of the searches. Rearranged structures are only met by chance, and it met one over 0.1 eV below the usual search's lowest in 1 of those cases. In one its lowest site was 1.6 eV (20%) higher.", "In 15 random cases on flat metals, two more layers with a finer k-mesh and more vacuum changed barriers by a mean of 0.01 eV (2% of their mean size) and at most 0.03 eV, and adsorption energies by a mean of 0.04 eV (1% or less of their mean size) and at most 0.14 eV. In 1 case the larger cell gave no barrier. In one more the two cells' lowest sites were unlike structures, 2.8 eV apart.", "In 11 random cases on flat metals, a wider cell changed barriers by a mean of 0.01 eV (3% of their mean size) and at most 0.07 eV, and adsorption energies by a mean of 0.04 eV (1% of their mean size) and at most 0.11 eV. In one more the two cells' lowest sites were unlike structures, 1.1 eV apart."], "meanings": "An adsorption energy is from the clean slab and the free atom, and is negative where the atom binds. A barrier for hopping is the highest saddle on the lowest route that was found from the adatom's lowest site to a copy of it, less that site's energy. A structure counts as rearranged, and not as a site, if an atom of the slab has left its place, or if the adatom lies over 2 Å below where it would touch the slab from above (by covalent radii).", "energies_eV": {"barrier for hopping, in the easiest direction": {"r²SCAN+rVV10": 0.057, "PBEsol": 0.068, "RPBE": 0.04}, "adsorption energy": {"r²SCAN+rVV10": -2.961, "PBEsol": -3.188, "RPBE": -2.245}}, "agreement_between_methods": ["The barrier for hopping spans 0.028 eV among these 3 methods, or 51% of their mean size.", "The adsorption energy spans 0.943 eV among these 3 methods, or 34% of their mean size.", "They agree on the sign of each energy that more than one of them gives."], "rates_per_second": {"about": "At 25, 100, 250 and 400 °C, for crossing one copy of that saddle from the site that its barrier counts from, by transition-state theory with no tunnelling or recrossing. Every method takes r²SCAN+rVV10's prefactors, which treat the adatom alone, on a held slab, as a quantum harmonic oscillator. The prefactors haven't been checked against measurements, and an error of 0.1 eV in a barrier changes a rate 49-fold at 25 °C and 5.6-fold at 400 °C.", "hopping, in the easiest direction": {"prefactor": "1.3e12, 1.3e12, 1.3e12, 1.3e12 (from vibrations of 1.7, 1.7 and 3.7 THz at the site, and 2.2 and 3.8 THz across the saddle)", "note": "The barrier is under 3 kT from 25 °C in r²SCAN+rVV10, PBEsol and RPBE. The motion is then no longer by separate hops, and the rate is only a scale.", "r²SCAN+rVV10": "1.4e11, 2.1e11, 3.6e11, 4.7e11", "PBEsol": "8.9e10, 1.5e11, 2.8e11, 3.9e11", "RPBE": "2.7e11, 3.6e11, 5.2e11, 6.3e11", "fastest_over_slowest": "3, 2.4, 1.9, 1.6"}}, "routes_in_r²SCAN+rVV10": {"barrier for hopping, in the easiest direction": "Routes of this height span the whole plane. On the corrected potential one of them has 2 moves, of 1.7 and 1.7 Å, and advances by (-2.9, 0.0) Å."}, "sites_and_saddles_in_r²SCAN+rVV10": {"lowest site": {"place": "an fcc hollow (above no atom of the second layer)", "nearest_neighbours_A": "3 Ag at 2.74", "height_over_the_clean_slab's_outermost_atom_A": 2.13, "most_displaced_atom_of_the_slab": "Ag, by 0.07 Å", "adatom's_Bader_charge_e": 0.33, "adatom's_Hirshfeld_moment_muB": 0.0, "change_in_the_work_function_eV": -0.04, "atoms_around_the_adatom_A": "Sn 0.00 0.00 0.00; Ag -1.50 -0.87 -2.13; Ag 0.00 1.73 -2.13; Ag 1.50 -0.87 -2.13; Ag 2.87 1.65 -2.09; Ag -2.87 1.66 -2.09; Ag 0.00 -3.31 -2.09"}, "saddle of the hop": {"energy_over_the_lowest_site_eV": 0.057, "place": "0.2 Å from a bridge", "nearest_neighbours_A": "2 Ag at 2.69, 1 Ag at 3.02", "height_over_the_clean_slab's_outermost_atom_A": 2.12, "most_displaced_atom_of_the_slab": "Ag, by 0.14 Å", "adatom's_Bader_charge_e": 0.32, "adatom's_Hirshfeld_moment_muB": 0.0, "change_in_the_work_function_eV": -0.04, "adatom's_rough_share_of_the_motion_along_the_path": 0.95, "atoms_around_the_adatom_A": "Sn 0.00 0.00 0.00; Ag -0.94 1.27 -2.17; Ag 0.63 -1.45 -2.17; Ag 1.96 1.13 -2.00; Ag -2.25 -1.30 -2.02; Ag 3.46 -1.35 -2.11; Ag 0.56 3.67 -2.11"}, "other site 1": {"energy_over_the_lowest_site_eV": 0.046, "place": "an hcp hollow (above an atom of the second layer)", "nearest_neighbours_A": "1 Ag at 2.74, 2 Ag at 2.75", "height_over_the_clean_slab's_outermost_atom_A": 2.14, "most_displaced_atom_of_the_slab": "Ag, by 0.06 Å", "adatom's_Bader_charge_e": 0.33, "adatom's_Hirshfeld_moment_muB": 0.0, "change_in_the_work_function_eV": -0.04, "atoms_around_the_adatom_A": "Sn 0.00 0.00 0.00; Ag -1.49 0.86 -2.14; Ag 0.01 -1.73 -2.14; Ag 1.50 0.86 -2.13; Ag -2.86 -1.66 -2.12; Ag 0.01 3.31 -2.11; Ag 2.87 -1.66 -2.11"}}, "clean_surface": {"work_function_eV": {"r²SCAN+rVV10": 4.53, "PBEsol": 4.61, "RPBE": 4.25}, "top_layer's_d_band_centre_from_the_Fermi_level_eV": {"r²SCAN+rVV10": {"Ag": -4.45}}}, "free_atom": {"moment_muB": {"r²SCAN+rVV10": 2.0, "PBEsol": 2.0, "RPBE": 2.0}, "has_fractional_occupations_in": ["PBEsol"]}, "run_times": ["r²SCAN+rVV10 relaxation of a bulk metal in the DFT code (1 atoms): 8 s on 8 vCPUs (AMD EPYC).", "r²SCAN+rVV10 relaxation of a clean slab (64 atoms): 305 s on 16 vCPUs (AMD EPYC).", "search for sites and paths on the learned potential PET-MAD-S v1.6.0 (65 atoms): 196 s on 8 vCPUs (Intel Xeon).", "r²SCAN+rVV10 single points that steer the search in the DFT code, 2 runs (65 atoms): 51 to 143 s each on 16 vCPUs (AMD EPYC).", "search for sites and paths on the learned potential PET-MAD-S v1.6.0, corrected to the DFT points so far, 2 runs (65 atoms): 338 to 368 s each on 8 vCPUs (AMD EPYC, Intel Xeon).", "r²SCAN+rVV10 points that settle a minimum, and its search for lower states, in the DFT code, 2 runs (65 atoms): 505 to 864 s each on 16 vCPUs (AMD EPYC, Intel Xeon).", "r²SCAN+rVV10 points that settle a saddle, and its search for lower states, in the DFT code (65 atoms): 491 s on 16 vCPUs (AMD EPYC).", "r²SCAN+rVV10 single point of a clean slab, with the search for lower states, in the DFT code (64 atoms): 282 s on 16 vCPUs (AMD EPYC).", "r²SCAN+rVV10 states of a free atom in the DFT code (1 atoms): 148 s on 8 vCPUs (AMD EPYC).", "r²SCAN+rVV10 single points for the adatom's vibrations in the DFT code, 2 runs (65 atoms): 193 to 329 s each on 16 vCPUs (AMD EPYC).", "PBEsol relaxation of a bulk metal in the DFT code (1 atoms): 8 s on 8 vCPUs (AMD EPYC).", "PBEsol relaxation of a clean slab, 2 runs (64 atoms): 17 to 150 s each on 16 vCPUs (AMD EPYC).", "PBEsol single point of a clean slab, with the search for lower states, in the DFT code (64 atoms): 175 s on 16 vCPUs (AMD EPYC).", "PBEsol states of a free atom in the DFT code (1 atoms): 70 s on 8 vCPUs (AMD EPYC).", "PBEsol points that settle a minimum, and its search for lower states, in the DFT code, 2 runs (65 atoms): 273 to 401 s each on 16 vCPUs (Intel Xeon).", "PBEsol points that settle a saddle, and its search for lower states, in the DFT code (65 atoms): 345 s on 16 vCPUs (AMD EPYC).", "RPBE relaxation of a bulk metal in the DFT code (1 atoms): 8 s on 8 vCPUs (AMD EPYC).", "RPBE relaxation of a clean slab, 2 runs (64 atoms): 17 to 169 s each on 16 vCPUs (AMD EPYC).", "RPBE single point of a clean slab, with the search for lower states, in the DFT code (64 atoms): 179 s on 16 vCPUs (AMD EPYC).", "RPBE states of a free atom in the DFT code (1 atoms): 39 s on 8 vCPUs (AMD EPYC).", "RPBE points that settle a minimum, and its search for lower states, in the DFT code, 2 runs (65 atoms): 287 to 297 s each on 16 vCPUs (AMD EPYC, Intel Xeon).", "RPBE points that settle a saddle, and its search for lower states, in the DFT code (65 atoms): 265 s on 16 vCPUs (AMD EPYC)."]}